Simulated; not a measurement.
{"formula": "Cs3InV2Cl9", "space_group": "C2/m", "property": "relaxed structure and formation energy", "method": {"name": "r²SCAN+U+rVV10 (U = 1 eV on V)", "program": "dft", "known_error": "On oxides and halides with a U in our tests, it missed measured formation enthalpies by 0.03 eV per atom and volumes by 2% on average. Its competing phases and elements may have used any of our builds. Put on one zero, their energies agreed within 0.13 meV per atom in nine of ten, but about one magnetic run in fifty ended in another state."}, "notes": ["A learned potential took the relaxation's first steps, and DFT finished it. No distortion of lower symmetry was looked for, except any that an order of spins or orbitals brings, so the crystal may be unstable against one.", "The hull is built from a list of measured and predicted phases of these elements, in the same method. Most of those were relaxed by a learned potential and then loosely by DFT, which in a few left the potential's cell as it was.", "The energies of the metals with a U, and of O₂, F₂ and Cl₂, each have a shift that is fitted to measured formation enthalpies.", "A label such as Cs1 counts that element's sites, in the structure's order.", "The formation energy is relative to bcc Cs, fcc In, V's fitted energy and Cl₂'s fitted energy.", "Our list of phases has no other structure of this formula, so none was compared.", "Its gap is called direct or indirect in the zone of the magnetic cell, which is twice as large as the crystal's primitive cell and folds its bands.", "In our tests on five chlorides and bromides, the gap in r²SCAN with a U was up to 1.5 eV too narrow.", "r²SCAN+U+rVV10 can choose the wrong magnetic order, or give one to a crystal that really has none.", "With a U, an order of the d orbitals can distort a crystal far more than it really does."], "caution": "Some of these results are doubtful; see the notes after them.", "values": {"formation_energy_eV_per_atom": -1.794, "energy_above_hull_meV_per_atom": 108, "band_gap_eV": 0.19, "gap_is_direct": false, "least_direct_gap_eV": 0.21, "density_g_per_cm3": 3.65, "volume_Å3_per_atom": 28.37, "magnetic_order": "antiferromagnetic", "kind_of_order_is_decided_in_this_method": true, "net_moment_μB_per_formula_unit": 0.0, "dimensions_of_bonding": 3, "is_polar": false, "nearest_neighbours_Å": {"V–Cl": 2.38, "In–Cl": 2.91, "Cs–Cl": 3.58}, "neighbours": {"Cs1": "12 Cl at 3.58 to 3.67 Å [CsCl₁₂ cuboctahedron]", "Cs2": "12 Cl at 3.65 to 3.86 Å [CsCl₁₂ cuboctahedron]", "In": "6 Cl (2 at 2.91 and 4 at 2.92 Å) [InCl₆ octahedron, angles 84 to 96°]", "V": "6 Cl at 2.38 to 2.54 Å [VCl₆ octahedron]", "Cl1 and Cl2": "2 V at 2.48 to 2.54 Å (180° apart) and 4 Cs at 3.64 to 3.79 Å", "Cl3 and Cl4": "1 V at 2.38 to 2.40 Å, 1 In at 2.91 to 2.92 Å (V–Cl–In 176 to 177°) and 4 Cs at 3.58 to 3.86 Å"}, "lowest_mixture_of_other_formulas": [{"formula": "CsVCl3", "space_group": "P6_3/mmc", "share_of_atoms": 0.667, "formation_energy_eV_per_atom": -1.98, "structure_is_from": "the Materials Project"}, {"formula": "Cs3In2Cl9", "space_group": "R-3c", "share_of_atoms": 0.311, "formation_energy_eV_per_atom": -1.87, "structure_is_from": "the Materials Project"}, {"formula": "In", "share_of_atoms": 0.022}], "energy_above_that_mixture_meV_per_atom": 108}, "structure": {"cell": {"a": 12.574, "b": 7.337, "c": 9.226, "beta": 90.48}, "sites": [["Cs", "2a", 0, 0, 0], ["Cs", "4i", 0.3325, 0, 0.34], ["In", "2c", 0, 0, 0.5], ["V", "4i", 0.3354, 0, 0.8501], ["Cl", "2b", 0, 0.5, 0], ["Cl", "4e", 0.25, 0.25, 0], ["Cl", "4i", 0.1796, 0, 0.7012], ["Cl", "8j", 0.0895, 0.2694, 0.3023]], "relaxed_in": "r²SCAN+U+rVV10 (U = 1 eV on V)", "before_relaxation": {"source": "a calculated one from the Alexandria database", "space_group": "P-3m1", "cell": {"a": 7.414, "c": 9.399}, "sites": [["Cs", "1a", 0, 0, 0], ["Cs", "2d", "1/3", "2/3", 0.3314], ["In", "1b", 0, 0, 0.5], ["V", "2d", "1/3", "2/3", 0.8502], ["Cl", "3e", 0.5, 0, 0], ["Cl", "6i", 0.1816, 0.8184, 0.7018]]}}, "notes_on_the_results": {"notes": ["The crystal's relaxation began in space group P-3m1 with 15 atoms in the primitive cell, and didn't keep that symmetry.", "Through its 6 Cl, In shares corners with 6 V. Through its 6 Cl, V shares corners with 3 In and 3 V (V–Cl–V 180°). That count leaves out Cs.", "Occupations of the d shells' natural orbitals, out of 1 for each spin, with U = 1 eV on V: V, majority 0.99 × 2, 0.58, 0.23, 0.22 and minority 0.17 × 2, 0.05 × 3.", "The electrons with a U may settle in several states, and this is the lowest that a search found in this cell. The orbitals with a U have less symmetry than the starting structure, and the atoms were free to follow."]}, "run_times": {"relaxation_and_ground_state": ["The learned potential PET-OMat, first guess at the structure, which DFT may not use (15 atoms): 12 s on 4 vCPUs (AMD EPYC).", "r²SCAN+U+rVV10 single point, 4 runs (15 atoms): from 26 s (18 k-points, spin-polarised) to 40 s (36 k-points, spin-polarised, light settings) on 4 vCPUs (Intel Xeon), summing to 2.3 min.", "r²SCAN+U+rVV10 single point, 13 runs (spin-polarised, light settings): from 8 s (15 atoms, 4×4×4 k-mesh) to 39 s (30 atoms, 32 k-points) on 16 vCPUs (Intel Xeon), summing to 4.4 min.", "r²SCAN+U+rVV10 search for the lowest filling of the orbitals, 2 runs (spin-polarised, light settings): 5.1 min (30 atoms, 4 k-points) and 17 min (15 atoms, 9 k-points) on 4 vCPUs (Intel Xeon).", "r²SCAN+U+rVV10 relaxation, 4 runs (spin-polarised): from 34 s (15 atoms, 100 k-points, 6 steps) to 2.8 min (30 atoms, 144 k-points, 2 steps) on 16 vCPUs (Intel Xeon), summing to 5.0 min.", "r²SCAN+U+rVV10 single point with band energies, 3 runs (30 atoms, 144 k-points, spin-polarised): from 77 s (bands at 10 k-points) to 2.9 min (bands at 76 k-points) on 16 vCPUs (Intel Xeon), summing to 6.7 min.", "Together these used 5.9 vCPU-hours."]}}